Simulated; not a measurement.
{"material": "amorphous Si₀.₇Hf₀.₃O₂ on 4H-SiC", "family": "amorphous insulators on GaN and silicon carbide", "design": {"channel": "4H-SiC", "host": "Si", "guest": "Hf", "share": 0.3, "nitrogen": 0}, "what": "one periodic stack of amorphous Si₀.₇Hf₀.₃O₂ and 4H-SiC(0001), with two interfaces", "formula": "Hf10C120H24O80Si144", "method": "Quenched from the melt with the learned potential PET-MAD, and partly relaxed in r²SCAN with the channel's inner planes held. The barriers use this stack's line-up, HSE06 edges for the channel, and dielectric-dependent PBE0 edges for the vibrating glass. The channel is two mirrored halves, whose backs are capped with hydrogen and face each other across a gap.", "check_against_measurements": {"summary": "Barriers for holes were compared with 18 photoemission values from three groups, mostly of simple oxides on GaN. A change of insulator within one group's values was 0.63 eV off, against 1.03 eV for predicting no change, but among the metal oxides alone it was hardly better than predicting no change. Barriers for electrons failed the same check (1.6 eV off, no better than no change), and oxynitrides, the interface's own dipole and the other properties are unchecked.", "properties": {"barrier for holes": {"bar": "missed, with an error in a change of 0.63 eV, where 0.5 was allowed and predicting no change gives 1.03", "least_change_taken_as_resolved": "0.65 eV"}}, "failed": {"barrier for electrons": "an error in a change of 1.63 eV, against a bar of 0.50 and 1.60 for predicting no change"}}, "known_limit": "Against 12 measured cases on GaN and SiC, ten of this method's conduction edges were within about 0.8 eV, as often high as low. MgO's was about 3 eV too low, and that of an oxide of Al and Ti 1.5 eV too high. So a change in the barrier for electrons between insulators was no better than predicting none.", "caveats": ["By our own rule, a cell is partly crystallised if its cations' strongest Bragg peak is over half a perfect crystal's. Glassy ones have 0.15 to 0.4 of it, and some lie between.", "The hybrid's gaps of these glasses can miss those of real films by about 2 eV either way. Silica's is 9.9 eV against a measured 8.9 (Afanas'ev and Stesmans, 2000), and MgO's barriers on GaN are 2.3 eV for holes and 0.1 for electrons, against a measured 1.2 and 2.8 (Supardan and colleagues, 2019)."], "against_photoemission": "This very pair wasn't compared. In the check's SiO₂ on 4H-SiC, the insulator's conduction edge over the channel's valence edge is 0.13 eV above one group's measured value, and the barrier for holes is 0.88 eV above one group's measured value. This design may miss by another amount.", "quench_ps": 13.8, "partly_crystallised": false, "strongest_bragg_peak_of_the_cations": 0.268, "barriers_ev": {"electrons": 2.0, "holes": 3.307}, "r2scan_gap_at_one_k_point_ev": 2.768, "largest_force_left_ev_angstrom": 0.061, "structure_from_learned_potential": {"lattice_angstrom": [[9.228, 5.328, 0.0], [-9.228, 5.328, 0.0], [0.0, 0.0, 46.152]], "sites_fractional": [["Si", 0.9896, 0.4882, 0.596], ["Si", 0.167, 0.8327, 0.5943], ["Si", 0.0035, 0.0024, 0.5911], ["Si", 0.1687, 0.3339, 0.5925], ["Si", 0.3331, 0.6707, 0.5952], ["Si", 0.3343, 0.1692, 0.5915], ["Si", 0.4977, 0.5025, 0.5956], ["Si", 0.6663, 0.8407, 0.5952], ["Si", 0.504, 0.0017, 0.5928], ["Si", 0.6615, 0.3351, 0.5929], ["Si", 0.836, 0.6727, 0.5969], ["Si", 0.8351, 0.1636, 0.593], ["C", 0.1606, 0.661, 0.5819], ["C", 0.3357, 0.0012, 0.5806], ["C", 0.1694, 0.169, 0.578], ["C", 0.3337, 0.5038, 0.581], ["C", 0.4995, 0.8345, 0.5798], ["C", 0.4973, 0.3373, 0.5793], ["C", 0.6672, 0.6705, 0.5831], ["C", 0.8341, 0.9989, 0.5793], ["C", 0.6693, 0.1693, 0.58], ["C", 0.8318, 0.503, 0.5818], ["C", 0.0009, 0.833, 0.5805], ["C", 1.0, 0.331, 0.5804], ["Si", 0.1649, 0.6649, 0.5402], ["Si", 0.3338, 1.0, 0.5392], ["Si", 0.1673, 0.1673, 0.5381], ["Si", 0.3337, 0.501, 0.5397], ["Si", 0.4999, 0.8333, 0.5392], ["Si", 0.4993, 0.3345, 0.5389], ["Si", 0.6669, 0.6674, 0.5405], ["Si", 0.8329, 0.9995, 0.5388], ["Si", 0.6672, 0.167, 0.5391], ["Si", 0.8337, 0.5014, 0.54], ["Si", 0.9996, 0.8323, 0.5394], ["Si", 0.9999, 0.3332, 0.5392], ["C", 0.1667, 0.5, 0.5257], ["C", 0.3333, 0.8333, 0.5257], ["C", 0.1667, 1.0, 0.5257], ["C", 0.3333, 0.3333, 0.5257], ["C", 0.5, 0.6667, 0.5257], ["C", 0.5, 0.1667, 0.5257], ["C", 0.6667, 0.5, 0.5257], ["C", 0.8333, 0.8333, 0.5257], ["C", 0.6667, 1.0, 0.5257], ["C", 0.8333, 0.3333, 0.5257], ["C", 0.0, 0.6667, 0.5257], ["C", 0.0, 0.1667, 0.5257], ["Si", 0.1667, 0.5, 0.4847], ["Si", 0.3333, 0.8333, 0.4847], ["Si", 0.1667, 1.0, 0.4847], ["Si", 0.3333, 0.3333, 0.4847], ["Si", 0.5, 0.6667, 0.4847], ["Si", 0.5, 0.1667, 0.4847], ["Si", 0.6667, 0.5, 0.4847], ["Si", 0.8333, 0.8333, 0.4847], ["Si", 0.6667, 1.0, 0.4847], ["Si", 0.8333, 0.3333, 0.4847], ["Si", 0.0, 0.6667, 0.4847], ["Si", 0.0, 0.1667, 0.4847], ["C", 0.1667, 0.6667, 0.471], ["C", 0.3333, 0.0, 0.471], ["C", 0.1667, 0.1667, 0.471], ["C", 0.3333, 0.5, 0.471], ["C", 0.5, 0.8333, 0.471], ["C", 0.5, 0.3333, 0.471], ["C", 0.6667, 0.6667, 0.471], ["C", 0.8333, 0.0, 0.471], ["C", 0.6667, 0.1667, 0.471], ["C", 0.8333, 0.5, 0.471], ["C", 0.0, 0.8333, 0.471], ["C", 0.0, 0.3333, 0.471], ["Si", 0.1667, 0.6667, 0.4301], ["Si", 0.3333, 0.0, 0.4301], ["Si", 0.1667, 0.1667, 0.4301], ["Si", 0.3333, 0.5, 0.4301], ["Si", 0.5, 0.8333, 0.4301], ["Si", 0.5, 0.3333, 0.4301], ["Si", 0.6667, 0.6667, 0.4301], ["Si", 0.8333, 0.0, 0.4301], ["Si", 0.6667, 0.1667, 0.4301], ["Si", 0.8333, 0.5, 0.4301], ["Si", 0.0, 0.8333, 0.4301], ["Si", 0.0, 0.3333, 0.4301], ["C", 1.0, 0.5, 0.4166], ["C", 0.1667, 0.8333, 0.4166], ["C", 0.0, 0.0, 0.4166], ["C", 0.1667, 0.3333, 0.4166], ["C", 0.3333, 0.6667, 0.4166], ["C", 0.3333, 0.1667, 0.4166], ["C", 0.5, 0.5, 0.4166], ["C", 0.6667, 0.8333, 0.4166], ["C", 0.5, 1.0, 0.4166], ["C", 0.6667, 0.3333, 0.4166], ["C", 0.8333, 0.6667, 0.4166], ["C", 0.8333, 0.1667, 0.4166], ["Si", 1.0, 0.5, 0.3756], ["Si", 0.1667, 0.8333, 0.3756], ["Si", 0.0, 0.0, 0.3756], ["Si", 0.1667, 0.3333, 0.3756], ["Si", 0.3333, 0.6667, 0.3756], ["Si", 0.3333, 0.1667, 0.3756], ["Si", 0.5, 0.5, 0.3756], ["Si", 0.6667, 0.8333, 0.3756], ["Si", 0.5, 1.0, 0.3756], ["Si", 0.6667, 0.3333, 0.3756], ["Si", 0.8333, 0.6667, 0.3756], ["Si", 0.8333, 0.1667, 0.3756], ["C", 0.1667, 0.6667, 0.3619], ["C", 0.3333, 0.0, 0.3619], ["C", 0.1667, 0.1667, 0.3619], ["C", 0.3333, 0.5, 0.3619], ["C", 0.5, 0.8333, 0.3619], ["C", 0.5, 0.3333, 0.3619], ["C", 0.6667, 0.6667, 0.3619], ["C", 0.8333, 0.0, 0.3619], ["C", 0.6667, 0.1667, 0.3619], ["C", 0.8333, 0.5, 0.3619], ["C", 0.0, 0.8333, 0.3619], ["C", 0.0, 0.3333, 0.3619], ["H", 0.1667, 0.6667, 0.3387], ["H", 0.3333, 0.0, 0.3387], ["H", 0.1667, 0.1667, 0.3387], ["H", 0.3333, 0.5, 0.3387], ["H", 0.5, 0.8333, 0.3387], ["H", 0.5, 0.3333, 0.3387], ["H", 0.6667, 0.6667, 0.3387], ["H", 0.8333, 0.0, 0.3387], ["H", 0.6667, 0.1667, 0.3387], ["H", 0.8333, 0.5, 0.3387], ["H", 0.0, 0.8333, 0.3387], ["H", 0.0, 0.3333, 0.3387], ["Si", 0.9999, 0.5043, 0.9986], ["Si", 0.1657, 0.8358, 0.9992], ["Si", 0.9996, 0.004, 0.9997], ["Si", 0.1702, 0.335, 0.9988], ["Si", 0.3346, 0.67, 0.9989], ["Si", 0.3333, 0.1692, 0.0013], ["Si", 0.5027, 0.5083, 0.0022], ["Si", 0.6716, 0.8408, 0.0003], ["Si", 0.4996, 0.0043, 0.9991], ["Si", 0.6672, 0.3367, 0.0014], ["Si", 0.8336, 0.67, 0.9994], ["Si", 0.831, 0.1693, 0.9997], ["C", 0.1674, 0.6692, 0.0127], ["C", 0.3324, 0.0012, 0.0134], ["C", 0.1666, 0.1691, 0.0137], ["C", 0.333, 0.5029, 0.0134], ["C", 0.5012, 0.8369, 0.0126], ["C", 0.5014, 0.3384, 0.0143], ["C", 0.6697, 0.673, 0.0141], ["C", 0.8346, 0.0058, 0.0141], ["C", 0.6664, 0.17, 0.0138], ["C", 0.834, 0.5035, 0.0135], ["C", 0.9995, 0.836, 0.0129], ["C", 0.0018, 0.3364, 0.0117], ["Si", 0.1668, 0.6671, 0.054], ["Si", 0.3329, 0.9997, 0.0544], ["Si", 0.1663, 0.1671, 0.0545], ["Si", 0.3327, 0.5004, 0.0545], ["Si", 0.5, 0.8339, 0.054], ["Si", 0.5004, 0.3342, 0.055], ["Si", 0.6676, 0.668, 0.0548], ["Si", 0.8335, 0.0011, 0.0546], ["Si", 0.6666, 0.167, 0.0546], ["Si", 0.8337, 0.5008, 0.0545], ["Si", 0.9999, 0.8337, 0.0542], ["Si", 0.0005, 0.3338, 0.0538], ["C", 0.1667, 0.5, 0.0681], ["C", 0.3333, 0.8333, 0.0681], ["C", 0.1667, 1.0, 0.0681], ["C", 0.3333, 0.3333, 0.0681], ["C", 0.5, 0.6667, 0.0681], ["C", 0.5, 0.1667, 0.0681], ["C", 0.6667, 0.5, 0.0681], ["C", 0.8333, 0.8333, 0.0681], ["C", 0.6667, 1.0, 0.0681], ["C", 0.8333, 0.3333, 0.0681], ["C", 0.0, 0.6667, 0.0681], ["C", 0.0, 0.1667, 0.0681], ["Si", 0.1667, 0.5, 0.1091], ["Si", 0.3333, 0.8333, 0.1091], ["Si", 0.1667, 1.0, 0.1091], ["Si", 0.3333, 0.3333, 0.1091], ["Si", 0.5, 0.6667, 0.1091], ["Si", 0.5, 0.1667, 0.1091], ["Si", 0.6667, 0.5, 0.1091], ["Si", 0.8333, 0.8333, 0.1091], ["Si", 0.6667, 1.0, 0.1091], ["Si", 0.8333, 0.3333, 0.1091], ["Si", 0.0, 0.6667, 0.1091], ["Si", 0.0, 0.1667, 0.1091], ["C", 0.1667, 0.6667, 0.1228], ["C", 0.3333, 0.0, 0.1228], ["C", 0.1667, 0.1667, 0.1228], ["C", 0.3333, 0.5, 0.1228], ["C", 0.5, 0.8333, 0.1228], ["C", 0.5, 0.3333, 0.1228], ["C", 0.6667, 0.6667, 0.1228], ["C", 0.8333, 0.0, 0.1228], ["C", 0.6667, 0.1667, 0.1228], ["C", 0.8333, 0.5, 0.1228], ["C", 0.0, 0.8333, 0.1228], ["C", 0.0, 0.3333, 0.1228], ["Si", 0.1667, 0.6667, 0.1637], ["Si", 0.3333, 0.0, 0.1637], ["Si", 0.1667, 0.1667, 0.1637], ["Si", 0.3333, 0.5, 0.1637], ["Si", 0.5, 0.8333, 0.1637], ["Si", 0.5, 0.3333, 0.1637], ["Si", 0.6667, 0.6667, 0.1637], ["Si", 0.8333, 0.0, 0.1637], ["Si", 0.6667, 0.1667, 0.1637], ["Si", 0.8333, 0.5, 0.1637], ["Si", 0.0, 0.8333, 0.1637], ["Si", 0.0, 0.3333, 0.1637], ["C", 1.0, 0.5, 0.1772], ["C", 0.1667, 0.8333, 0.1772], ["C", 0.0, 0.0, 0.1772], ["C", 0.1667, 0.3333, 0.1772], ["C", 0.3333, 0.6667, 0.1772], ["C", 0.3333, 0.1667, 0.1772], ["C", 0.5, 0.5, 0.1772], ["C", 0.6667, 0.8333, 0.1772], ["C", 0.5, 1.0, 0.1772], ["C", 0.6667, 0.3333, 0.1772], ["C", 0.8333, 0.6667, 0.1772], ["C", 0.8333, 0.1667, 0.1772], ["Si", 1.0, 0.5, 0.2182], ["Si", 0.1667, 0.8333, 0.2182], ["Si", 0.0, 0.0, 0.2182], ["Si", 0.1667, 0.3333, 0.2182], ["Si", 0.3333, 0.6667, 0.2182], ["Si", 0.3333, 0.1667, 0.2182], ["Si", 0.5, 0.5, 0.2182], ["Si", 0.6667, 0.8333, 0.2182], ["Si", 0.5, 1.0, 0.2182], ["Si", 0.6667, 0.3333, 0.2182], ["Si", 0.8333, 0.6667, 0.2182], ["Si", 0.8333, 0.1667, 0.2182], ["C", 0.1667, 0.6667, 0.2319], ["C", 0.3333, 0.0, 0.2319], ["C", 0.1667, 0.1667, 0.2319], ["C", 0.3333, 0.5, 0.2319], ["C", 0.5, 0.8333, 0.2319], ["C", 0.5, 0.3333, 0.2319], ["C", 0.6667, 0.6667, 0.2319], ["C", 0.8333, 0.0, 0.2319], ["C", 0.6667, 0.1667, 0.2319], ["C", 0.8333, 0.5, 0.2319], ["C", 0.0, 0.8333, 0.2319], ["C", 0.0, 0.3333, 0.2319], ["H", 0.1667, 0.6667, 0.2551], ["H", 0.3333, 0.0, 0.2551], ["H", 0.1667, 0.1667, 0.2551], ["H", 0.3333, 0.5, 0.2551], ["H", 0.5, 0.8333, 0.2551], ["H", 0.5, 0.3333, 0.2551], ["H", 0.6667, 0.6667, 0.2551], ["H", 0.8333, 0.0, 0.2551], ["H", 0.6667, 0.1667, 0.2551], ["H", 0.8333, 0.5, 0.2551], ["H", 0.0, 0.8333, 0.2551], ["H", 0.0, 0.3333, 0.2551], ["O", 0.3364, 0.6664, 0.9637], ["Si", 0.0885, 0.4886, 0.7466], ["Si", 0.0173, 0.0249, 0.6926], ["O", 0.1867, 0.3366, 0.9632], ["Si", 0.7978, 0.8696, 0.8725], ["O", 0.6347, 0.9526, 0.68], ["Hf", 0.8744, 0.0475, 0.9349], ["O", 0.0952, 0.9797, 0.7165], ["O", 0.7007, 0.1965, 0.6623], ["O", 0.8703, 0.9686, 0.798], ["O", 0.2237, 0.496, 0.9176], ["O", 0.941, 0.0916, 0.7115], ["O", 0.8113, 0.8618, 0.9093], ["Hf", 0.5042, 0.1995, 0.659], ["O", 0.9996, 0.3173, 0.741], ["O", 0.4858, 0.0134, 0.8572], ["O", 0.6307, 0.3287, 0.6268], ["O", 0.3165, 0.7784, 0.9142], ["Hf", 0.6724, 0.695, 0.9356], ["O", 0.3456, 0.1869, 0.9665], ["O", 0.042, 0.5824, 0.8343], ["Si", 0.179, 0.9766, 0.7439], ["O", 0.6636, 0.5118, 0.9202], ["Hf", 0.4953, 0.3491, 0.9436], ["O", 0.2997, 0.1225, 0.761], ["O", 0.4855, 0.3545, 0.6773], ["O", 0.6622, 0.6413, 0.6738], ["O", 0.8502, 0.6921, 0.6326], ["O", 0.3794, 0.7536, 0.7086], ["Si", 0.3254, 0.1612, 0.8993], ["O", 0.8948, 0.9032, 0.6723], ["O", 0.1887, 0.8743, 0.8597], ["Si", 0.4303, 0.7433, 0.7958], ["O", 0.553, 0.7097, 0.7833], ["O", 0.8133, 0.731, 0.8643], ["O", 0.6722, 0.8996, 0.7363], ["O", 0.1815, 0.8409, 0.6292], ["O", 0.1543, 0.1595, 0.8099], ["O", 0.5311, 0.6263, 0.7302], ["Hf", 0.9872, 0.7189, 0.8503], ["O", 0.9235, 0.707, 0.6916], ["O", 0.0769, 0.9308, 0.7744], ["Hf", 0.8575, 0.5166, 0.933], ["O", 0.3453, 0.1573, 0.8649], ["O", 0.9288, 0.7543, 0.812], ["O", 0.3176, 0.0334, 0.8138], ["O", 0.0142, 0.5626, 0.7275], ["O", 0.8151, 0.1614, 0.9638], ["O", 0.8459, 0.4529, 0.6799], ["Si", 0.9808, 0.5939, 0.6949], ["O", 0.6675, 0.8754, 0.6299], ["Si", 0.8683, 0.3416, 0.6595], ["Si", 0.1666, 0.1666, 0.6399], ["Si", 0.9244, 0.2319, 0.712], ["O", 0.1589, 0.8327, 0.9639], ["Si", 0.3384, 0.0159, 0.8485], ["O", 0.9907, 0.6713, 0.9044], ["O", 0.2965, 0.6151, 0.8133], ["O", 0.1717, 0.312, 0.6279], ["O", 0.4779, 0.1895, 0.9147], ["O", 0.8225, 0.6622, 0.9636], ["O", 0.974, 0.3072, 0.6801], ["O", 0.5135, 0.884, 0.8153], ["Si", 0.8317, 0.7317, 0.6663], ["O", 0.3731, 0.0067, 0.675], ["O", 0.4977, 0.6743, 0.9183], ["O", 0.757, 0.1118, 0.8338], ["Si", 0.1174, 0.5149, 0.8137], ["Si", 0.6429, 0.0023, 0.7144], ["O", 0.7935, 0.3343, 0.9151], ["Si", 0.6068, 0.9733, 0.8433], ["Hf", 0.1697, 0.8311, 0.922], ["Si", 0.5045, 0.5069, 0.6661], ["O", 0.0605, 0.3509, 0.8231], ["O", 0.5124, 0.5209, 0.966], ["Si", 0.3849, 0.6016, 0.7141], ["O", 0.7558, 0.1722, 0.7173], ["O", 0.8278, 0.1435, 0.6287], ["Hf", 0.2964, 0.8081, 0.6584], ["O", 0.9918, 0.0123, 0.9648], ["O", 0.6914, 0.8467, 0.9647], ["O", 0.7039, 0.0337, 0.9137], ["O", 0.5033, 0.0051, 0.7281], ["O", 0.129, 0.6531, 0.6773], ["O", 0.6484, 0.8673, 0.8625], ["O", 0.7941, 0.7582, 0.7604], ["Si", 0.3688, 0.8502, 0.736], ["O", 0.3705, 0.7847, 0.7669], ["O", 0.5061, 0.0179, 0.9642], ["Si", 0.6744, 0.0222, 0.6467], ["Si", 0.6405, 0.7509, 0.7527], ["O", 0.4857, 0.5015, 0.6309], ["Si", 0.1842, 0.3368, 0.9279], ["Si", 0.3466, 0.6583, 0.9285], ["O", 0.037, 0.211, 0.9153], ["Si", 0.9016, 0.8446, 0.7876], ["O", 0.3178, 0.3044, 0.914], ["O", 0.0779, 0.5248, 0.7797], ["O", 0.0316, 0.0243, 0.6258], ["O", 0.3417, 0.6925, 0.6299], ["O", 0.9876, 0.5095, 0.9636], ["O", 0.3835, 0.5338, 0.6828], ["Hf", 0.9556, 0.1359, 0.8263], ["O", 0.1894, 0.0172, 0.9108], ["O", 0.2236, 0.8591, 0.7357], ["O", 0.3206, 0.1716, 0.6286], ["O", 0.1515, 0.1494, 0.674], ["Hf", 0.6443, 0.1498, 0.9331], ["O", 0.9366, 0.0192, 0.8614], ["O", 0.6623, 0.3372, 0.9646], ["Si", 0.2249, 0.0824, 0.7938], ["O", 0.9512, 0.437, 0.6304], ["O", 0.5209, 0.0064, 0.6294], ["O", 0.2477, 0.5203, 0.7355]]}, "structure_after_r2scan": {"lattice_angstrom": [[9.228, 5.328, 0.0], [-9.228, 5.328, 0.0], [0.0, 0.0, 46.152]], "sites_fractional": [["Si", 0.9901, 0.4854, 0.5964], ["Si", 0.1664, 0.8304, 0.5945], ["Si", 0.0028, 0.0002, 0.5914], ["Si", 0.1683, 0.3309, 0.593], ["Si", 0.3329, 0.668, 0.5951], ["Si", 0.3343, 0.1666, 0.5915], ["Si", 0.4975, 0.4998, 0.5955], ["Si", 0.6663, 0.8389, 0.5945], ["Si", 0.5023, 0.9988, 0.5923], ["Si", 0.6617, 0.3315, 0.5933], ["Si", 0.8346, 0.6709, 0.5968], ["Si", 0.8341, 0.1628, 0.5929], ["C", 0.1605, 0.6592, 0.5821], ["C", 0.3346, 0.9989, 0.5804], ["C", 0.1689, 0.1666, 0.5782], ["C", 0.333, 0.5009, 0.5812], ["C", 0.4989, 0.8321, 0.5795], ["C", 0.4981, 0.3351, 0.5797], ["C", 0.6663, 0.6684, 0.5828], ["C", 0.8346, 0.9985, 0.5795], ["C", 0.6685, 0.1668, 0.5798], ["C", 0.8318, 0.5009, 0.5823], ["C", 0.0003, 0.8314, 0.5807], ["C", 0.0003, 0.3291, 0.5804], ["Si", 0.1647, 0.6644, 0.5403], ["Si", 0.3336, 0.9996, 0.5391], ["Si", 0.1673, 0.167, 0.5382], ["Si", 0.3334, 0.5004, 0.5398], ["Si", 0.4997, 0.8327, 0.5391], ["Si", 0.4995, 0.3341, 0.539], ["Si", 0.6666, 0.667, 0.5403], ["Si", 0.8333, 0.9996, 0.5389], ["Si", 0.6671, 0.1666, 0.539], ["Si", 0.8336, 0.501, 0.5403], ["Si", 0.9997, 0.832, 0.5395], ["Si", 0.0002, 0.3328, 0.5393], ["C", 0.1667, 0.5, 0.5257], ["C", 0.3333, 0.8333, 0.5257], ["C", 0.1667, 1.0, 0.5257], ["C", 0.3333, 0.3333, 0.5257], ["C", 0.5, 0.6667, 0.5257], ["C", 0.5, 0.1667, 0.5257], ["C", 0.6667, 0.5, 0.5257], ["C", 0.8333, 0.8333, 0.5257], ["C", 0.6667, 1.0, 0.5257], ["C", 0.8333, 0.3333, 0.5257], ["C", 0.0, 0.6667, 0.5257], ["C", 0.0, 0.1667, 0.5257], ["Si", 0.1667, 0.5, 0.4847], ["Si", 0.3333, 0.8333, 0.4847], ["Si", 0.1667, 1.0, 0.4847], ["Si", 0.3333, 0.3333, 0.4847], ["Si", 0.5, 0.6667, 0.4847], ["Si", 0.5, 0.1667, 0.4847], ["Si", 0.6667, 0.5, 0.4847], ["Si", 0.8333, 0.8333, 0.4847], ["Si", 0.6667, 1.0, 0.4847], ["Si", 0.8333, 0.3333, 0.4847], ["Si", 0.0, 0.6667, 0.4847], ["Si", 0.0, 0.1667, 0.4847], ["C", 0.1667, 0.6667, 0.471], ["C", 0.3333, 0.0, 0.471], ["C", 0.1667, 0.1667, 0.471], ["C", 0.3333, 0.5, 0.471], ["C", 0.5, 0.8333, 0.471], ["C", 0.5, 0.3333, 0.471], ["C", 0.6667, 0.6667, 0.471], ["C", 0.8333, 0.0, 0.471], ["C", 0.6667, 0.1667, 0.471], ["C", 0.8333, 0.5, 0.471], ["C", 0.0, 0.8333, 0.471], ["C", 0.0, 0.3333, 0.471], ["Si", 0.1667, 0.6667, 0.4301], ["Si", 0.3333, 0.0, 0.4301], ["Si", 0.1667, 0.1667, 0.4301], ["Si", 0.3333, 0.5, 0.4301], ["Si", 0.5, 0.8333, 0.4301], ["Si", 0.5, 0.3333, 0.4301], ["Si", 0.6667, 0.6667, 0.4301], ["Si", 0.8333, 0.0, 0.4301], ["Si", 0.6667, 0.1667, 0.4301], ["Si", 0.8333, 0.5, 0.4301], ["Si", 0.0, 0.8333, 0.4301], ["Si", 0.0, 0.3333, 0.4301], ["C", 1.0, 0.5, 0.4166], ["C", 0.1667, 0.8333, 0.4166], ["C", 0.0, 0.0, 0.4166], ["C", 0.1667, 0.3333, 0.4166], ["C", 0.3333, 0.6667, 0.4166], ["C", 0.3333, 0.1667, 0.4166], ["C", 0.5, 0.5, 0.4166], ["C", 0.6667, 0.8333, 0.4166], ["C", 0.5, 1.0, 0.4166], ["C", 0.6667, 0.3333, 0.4166], ["C", 0.8333, 0.6667, 0.4166], ["C", 0.8333, 0.1667, 0.4166], ["Si", 1.0, 0.5, 0.3756], ["Si", 0.1667, 0.8333, 0.3756], ["Si", 0.0, 0.0, 0.3756], ["Si", 0.1667, 0.3333, 0.3756], ["Si", 0.3333, 0.6667, 0.3756], ["Si", 0.3333, 0.1667, 0.3756], ["Si", 0.5, 0.5, 0.3756], ["Si", 0.6667, 0.8333, 0.3756], ["Si", 0.5, 1.0, 0.3756], ["Si", 0.6667, 0.3333, 0.3756], ["Si", 0.8333, 0.6667, 0.3756], ["Si", 0.8333, 0.1667, 0.3756], ["C", 0.1667, 0.6667, 0.3619], ["C", 0.3333, 0.0, 0.3619], ["C", 0.1667, 0.1667, 0.3619], ["C", 0.3333, 0.5, 0.3619], ["C", 0.5, 0.8333, 0.3619], ["C", 0.5, 0.3333, 0.3619], ["C", 0.6667, 0.6667, 0.3619], ["C", 0.8333, 0.0, 0.3619], ["C", 0.6667, 0.1667, 0.3619], ["C", 0.8333, 0.5, 0.3619], ["C", 0.0, 0.8333, 0.3619], ["C", 0.0, 0.3333, 0.3619], ["H", 0.1667, 0.6667, 0.3387], ["H", 0.3333, 0.0, 0.3387], ["H", 0.1667, 0.1667, 0.3387], ["H", 0.3333, 0.5, 0.3387], ["H", 0.5, 0.8333, 0.3387], ["H", 0.5, 0.3333, 0.3387], ["H", 0.6667, 0.6667, 0.3387], ["H", 0.8333, 0.0, 0.3387], ["H", 0.6667, 0.1667, 0.3387], ["H", 0.8333, 0.5, 0.3387], ["H", 0.0, 0.8333, 0.3387], ["H", 0.0, 0.3333, 0.3387], ["Si", 0.9993, 0.5013, 0.9987], ["Si", 0.1651, 0.8327, 0.9993], ["Si", 0.9991, 0.0009, 0.9997], ["Si", 0.1693, 0.3316, 0.9987], ["Si", 0.3334, 0.6664, 0.999], ["Si", 0.3324, 0.1661, 0.0014], ["Si", 0.5013, 0.5041, 0.002], ["Si", 0.6706, 0.8369, 0.0003], ["Si", 0.4984, 0.0007, 0.9993], ["Si", 0.6662, 0.3333, 0.0014], ["Si", 0.8328, 0.6666, 0.9995], ["Si", 0.8302, 0.1657, 0.9997], ["C", 0.167, 0.6665, 0.0127], ["C", 0.3317, 0.9985, 0.0135], ["C", 0.1659, 0.1665, 0.0137], ["C", 0.3321, 0.4999, 0.0133], ["C", 0.5003, 0.8336, 0.0125], ["C", 0.5007, 0.3354, 0.0144], ["C", 0.6685, 0.6693, 0.014], ["C", 0.8339, 0.0026, 0.014], ["C", 0.6658, 0.1671, 0.0137], ["C", 0.8333, 0.5004, 0.0135], ["C", 0.9991, 0.8333, 0.0129], ["C", 0.0011, 0.3335, 0.0115], ["Si", 0.1667, 0.6665, 0.0539], ["Si", 0.3327, 0.9992, 0.0543], ["Si", 0.1661, 0.1665, 0.0544], ["Si", 0.3325, 0.4997, 0.0544], ["Si", 0.4999, 0.8333, 0.054], ["Si", 0.5003, 0.3338, 0.055], ["Si", 0.6674, 0.6674, 0.0547], ["Si", 0.8334, 0.0006, 0.0546], ["Si", 0.6665, 0.1665, 0.0545], ["Si", 0.8334, 0.5002, 0.0544], ["Si", 0.9997, 0.8332, 0.0541], ["Si", 0.0004, 0.3332, 0.0537], ["C", 0.1667, 0.5, 0.0681], ["C", 0.3333, 0.8333, 0.0681], ["C", 0.1667, 1.0, 0.0681], ["C", 0.3333, 0.3333, 0.0681], ["C", 0.5, 0.6667, 0.0681], ["C", 0.5, 0.1667, 0.0681], ["C", 0.6667, 0.5, 0.0681], ["C", 0.8333, 0.8333, 0.0681], ["C", 0.6667, 1.0, 0.0681], ["C", 0.8333, 0.3333, 0.0681], ["C", 0.0, 0.6667, 0.0681], ["C", 0.0, 0.1667, 0.0681], ["Si", 0.1667, 0.5, 0.1091], ["Si", 0.3333, 0.8333, 0.1091], ["Si", 0.1667, 1.0, 0.1091], ["Si", 0.3333, 0.3333, 0.1091], ["Si", 0.5, 0.6667, 0.1091], ["Si", 0.5, 0.1667, 0.1091], ["Si", 0.6667, 0.5, 0.1091], ["Si", 0.8333, 0.8333, 0.1091], ["Si", 0.6667, 1.0, 0.1091], ["Si", 0.8333, 0.3333, 0.1091], ["Si", 0.0, 0.6667, 0.1091], ["Si", 0.0, 0.1667, 0.1091], ["C", 0.1667, 0.6667, 0.1228], ["C", 0.3333, 0.0, 0.1228], ["C", 0.1667, 0.1667, 0.1228], ["C", 0.3333, 0.5, 0.1228], ["C", 0.5, 0.8333, 0.1228], ["C", 0.5, 0.3333, 0.1228], ["C", 0.6667, 0.6667, 0.1228], ["C", 0.8333, 0.0, 0.1228], ["C", 0.6667, 0.1667, 0.1228], ["C", 0.8333, 0.5, 0.1228], ["C", 0.0, 0.8333, 0.1228], ["C", 0.0, 0.3333, 0.1228], ["Si", 0.1667, 0.6667, 0.1637], ["Si", 0.3333, 0.0, 0.1637], ["Si", 0.1667, 0.1667, 0.1637], ["Si", 0.3333, 0.5, 0.1637], ["Si", 0.5, 0.8333, 0.1637], ["Si", 0.5, 0.3333, 0.1637], ["Si", 0.6667, 0.6667, 0.1637], ["Si", 0.8333, 0.0, 0.1637], ["Si", 0.6667, 0.1667, 0.1637], ["Si", 0.8333, 0.5, 0.1637], ["Si", 0.0, 0.8333, 0.1637], ["Si", 0.0, 0.3333, 0.1637], ["C", 1.0, 0.5, 0.1772], ["C", 0.1667, 0.8333, 0.1772], ["C", 0.0, 0.0, 0.1772], ["C", 0.1667, 0.3333, 0.1772], ["C", 0.3333, 0.6667, 0.1772], ["C", 0.3333, 0.1667, 0.1772], ["C", 0.5, 0.5, 0.1772], ["C", 0.6667, 0.8333, 0.1772], ["C", 0.5, 1.0, 0.1772], ["C", 0.6667, 0.3333, 0.1772], ["C", 0.8333, 0.6667, 0.1772], ["C", 0.8333, 0.1667, 0.1772], ["Si", 1.0, 0.5, 0.2182], ["Si", 0.1667, 0.8333, 0.2182], ["Si", 0.0, 0.0, 0.2182], ["Si", 0.1667, 0.3333, 0.2182], ["Si", 0.3333, 0.6667, 0.2182], ["Si", 0.3333, 0.1667, 0.2182], ["Si", 0.5, 0.5, 0.2182], ["Si", 0.6667, 0.8333, 0.2182], ["Si", 0.5, 1.0, 0.2182], ["Si", 0.6667, 0.3333, 0.2182], ["Si", 0.8333, 0.6667, 0.2182], ["Si", 0.8333, 0.1667, 0.2182], ["C", 0.1667, 0.6667, 0.2319], ["C", 0.3333, 0.0, 0.2319], ["C", 0.1667, 0.1667, 0.2319], ["C", 0.3333, 0.5, 0.2319], ["C", 0.5, 0.8333, 0.2319], ["C", 0.5, 0.3333, 0.2319], ["C", 0.6667, 0.6667, 0.2319], ["C", 0.8333, 0.0, 0.2319], ["C", 0.6667, 0.1667, 0.2319], ["C", 0.8333, 0.5, 0.2319], ["C", 0.0, 0.8333, 0.2319], ["C", 0.0, 0.3333, 0.2319], ["H", 0.1667, 0.6667, 0.2551], ["H", 0.3333, 0.0, 0.2551], ["H", 0.1667, 0.1667, 0.2551], ["H", 0.3333, 0.5, 0.2551], ["H", 0.5, 0.8333, 0.2551], ["H", 0.5, 0.3333, 0.2551], ["H", 0.6667, 0.6667, 0.2551], ["H", 0.8333, 0.0, 0.2551], ["H", 0.6667, 0.1667, 0.2551], ["H", 0.8333, 0.5, 0.2551], ["H", 0.0, 0.8333, 0.2551], ["H", 0.0, 0.3333, 0.2551], ["O", 0.3335, 0.6589, 0.9637], ["Si", 0.0695, 0.47, 0.7457], ["Si", 0.0316, 0.0163, 0.694], ["O", 0.1854, 0.3288, 0.963], ["Si", 0.7967, 0.8535, 0.8728], ["O", 0.6017, 0.9151, 0.678], ["Hf", 0.8705, 0.0374, 0.9351], ["O", 0.1024, 0.9454, 0.7139], ["O", 0.6914, 0.1733, 0.6644], ["O", 0.8549, 0.9276, 0.7972], ["O", 0.2218, 0.4861, 0.9176], ["O", 0.9887, 0.1003, 0.7169], ["O", 0.8125, 0.851, 0.9095], ["Hf", 0.5035, 0.1902, 0.6595], ["O", 0.9602, 0.3016, 0.7407], ["O", 0.4764, 0.9883, 0.8565], ["O", 0.6349, 0.3164, 0.6275], ["O", 0.312, 0.7679, 0.9143], ["Hf", 0.6699, 0.6862, 0.9361], ["O", 0.3451, 0.182, 0.9666], ["O", 0.0436, 0.5587, 0.8349], ["Si", 0.1744, 0.9479, 0.7437], ["O", 0.6611, 0.504, 0.9201], ["Hf", 0.4921, 0.3407, 0.9432], ["O", 0.289, 0.0967, 0.7607], ["O", 0.4965, 0.3523, 0.6773], ["O", 0.6542, 0.6441, 0.6735], ["O", 0.8449, 0.6927, 0.6325], ["O", 0.3726, 0.7225, 0.7108], ["Si", 0.3222, 0.1482, 0.8988], ["O", 0.8957, 0.899, 0.675], ["O", 0.181, 0.8539, 0.8596], ["Si", 0.4198, 0.6978, 0.7968], ["O", 0.5488, 0.6747, 0.784], ["O", 0.8159, 0.7178, 0.8641], ["O", 0.6643, 0.8484, 0.7331], ["O", 0.1811, 0.8378, 0.6295], ["O", 0.1384, 0.1287, 0.8089], ["O", 0.5049, 0.5759, 0.7321], ["Hf", 0.9836, 0.6921, 0.8509], ["O", 0.9045, 0.679, 0.6898], ["O", 0.0659, 0.9012, 0.7732], ["Hf", 0.8519, 0.5048, 0.9333], ["O", 0.3414, 0.1378, 0.8645], ["O", 0.9263, 0.7239, 0.8119], ["O", 0.3073, 0.0093, 0.8135], ["O", 0.0098, 0.5571, 0.7267], ["O", 0.8128, 0.1539, 0.9637], ["O", 0.8507, 0.4252, 0.6797], ["Si", 0.9743, 0.5764, 0.6933], ["O", 0.671, 0.8766, 0.629], ["Si", 0.8667, 0.3127, 0.6576], ["Si", 0.1675, 0.1606, 0.6401], ["Si", 0.9235, 0.2058, 0.712], ["O", 0.158, 0.8267, 0.9639], ["Si", 0.3309, 0.9944, 0.8482], ["O", 0.9874, 0.656, 0.9043], ["O", 0.2833, 0.5625, 0.8121], ["O", 0.1714, 0.306, 0.6284], ["O", 0.4747, 0.1795, 0.9144], ["O", 0.8208, 0.656, 0.9637], ["O", 0.9667, 0.2708, 0.679], ["O", 0.4898, 0.8305, 0.8185], ["Si", 0.825, 0.7273, 0.6663], ["O", 0.373, 0.9988, 0.676], ["O", 0.4953, 0.6656, 0.9188], ["O", 0.7371, 0.0731, 0.8309], ["Si", 0.1045, 0.4837, 0.8124], ["Si", 0.6272, 0.9526, 0.7132], ["O", 0.7906, 0.3238, 0.9153], ["Si", 0.5923, 0.9389, 0.8435], ["Hf", 0.1639, 0.8178, 0.9223], ["Si", 0.5032, 0.4991, 0.6658], ["O", 0.0326, 0.3153, 0.8196], ["O", 0.5108, 0.5121, 0.9659], ["Si", 0.3664, 0.5646, 0.7147], ["O", 0.7535, 0.1145, 0.7148], ["O", 0.8235, 0.148, 0.6295], ["Hf", 0.2957, 0.8023, 0.6583], ["O", 0.9904, 0.0071, 0.9648], ["O", 0.691, 0.8404, 0.9648], ["O", 0.6982, 0.021, 0.914], ["O", 0.5038, 0.9703, 0.7307], ["O", 0.1274, 0.6487, 0.677], ["O", 0.6433, 0.8456, 0.8642], ["O", 0.7817, 0.7129, 0.7604], ["Si", 0.3652, 0.8181, 0.7384], ["O", 0.3644, 0.7448, 0.7683], ["O", 0.5034, 0.0116, 0.9644], ["Si", 0.6626, 0.0101, 0.647], ["Si", 0.6273, 0.7048, 0.7525], ["O", 0.4859, 0.4934, 0.6307], ["Si", 0.1807, 0.3261, 0.9278], ["Si", 0.3434, 0.6483, 0.9287], ["O", 0.032, 0.2015, 0.9153], ["Si", 0.8911, 0.8065, 0.787], ["O", 0.312, 0.2908, 0.9134], ["O", 0.0693, 0.5104, 0.779], ["O", 0.0286, 0.0208, 0.6264], ["O", 0.3417, 0.6875, 0.6299], ["O", 0.9864, 0.5048, 0.9636], ["O", 0.3722, 0.5091, 0.6824], ["Hf", 0.9368, 0.102, 0.8238], ["O", 0.187, 0.0043, 0.9106], ["O", 0.2238, 0.832, 0.7391], ["O", 0.321, 0.1662, 0.6285], ["O", 0.1616, 0.1377, 0.6741], ["Hf", 0.6409, 0.1392, 0.9331], ["O", 0.9301, 0.0044, 0.8607], ["O", 0.6601, 0.3319, 0.9646], ["Si", 0.2124, 0.0543, 0.7931], ["O", 0.9546, 0.4296, 0.6306], ["O", 0.5149, 0.0, 0.6289], ["O", 0.2199, 0.48, 0.7335]]}, "definitions": "The barrier for holes is the channel's valence edge less the insulator's, and that for electrons is the insulator's conduction edge less the channel's. By our own rule, the glass's valence edge passes over one filled level for every 20 anions, which in oxides usually puts it 0.2 to 0.7 eV under the highest, and with nitrogen can put it further. Its conduction edge passes over up to as many empty levels that are spread over fewer than ten atoms.", "run_times": ["r²SCAN and HSE06 on the channel's crystal (8 atoms): 8 s on 16 vCPUs (Intel Xeon).", "melt, quench and vibrations of the glass with PET-MAD, 6 runs (111 atoms): 2,100 to 2,562 s each on 4 vCPUs (AMD EPYC).", "r²SCAN relaxation of the glass in the DFT code, 6 runs (111 atoms): 136 to 384 s each on 16 vCPUs (AMD EPYC, Intel Xeon).", "levels of the glass in the DFT code, once with HSE06 and twice with dielectric-dependent PBE0, 6 runs (111 atoms): 381 to 595 s each on 16 vCPUs (AMD EPYC, Intel Xeon).", "melt and quench of the insulator on the channel with PET-MAD, 10 runs (282 atoms): 1,130 to 2,326 s each on 16 vCPUs (AMD EPYC).", "r²SCAN relaxation of the stack in the DFT code, 10 runs (378 atoms): 210 to 433 s each on 16 vCPUs (AMD EPYC, Intel Xeon)."]}